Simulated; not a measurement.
{"material": "amorphous Nb₂O₅ on 4H-SiC", "family": "amorphous insulators on GaN and silicon carbide", "design": {"channel": "4H-SiC", "host": "Nb", "guest": null, "share": 0.4, "nitrogen": 0}, "what": "one periodic stack of amorphous Nb₂O₅ and 4H-SiC(0001), with two interfaces", "formula": "Nb26C120H24O77Si120", "method": "Quenched from the melt with the learned potential PET-MAD, and partly relaxed in r²SCAN with the channel's inner planes held. The barriers use this stack's line-up, HSE06 edges for the channel, and dielectric-dependent PBE0 edges for the vibrating glass. The channel is two mirrored halves, whose backs are capped with hydrogen and face each other across a gap.", "check_against_measurements": {"summary": "Barriers for holes were compared with 18 photoemission values from three groups, mostly of simple oxides on GaN. A change of insulator within one group's values was 0.63 eV off, against 1.03 eV for predicting no change, but among the metal oxides alone it was hardly better than predicting no change. Barriers for electrons failed the same check (1.6 eV off, no better than no change), and oxynitrides, the interface's own dipole and the other properties are unchecked.", "properties": {"barrier for holes": {"bar": "missed, with an error in a change of 0.63 eV, where 0.5 was allowed and predicting no change gives 1.03", "least_change_taken_as_resolved": "0.65 eV"}}, "failed": {"barrier for electrons": "an error in a change of 1.63 eV, against a bar of 0.50 and 1.60 for predicting no change"}}, "caveats": ["The hybrid's gaps of these glasses can miss those of real films by about 2 eV either way. Silica's is 9.9 eV against a measured 8.9 (Afanas'ev and Stesmans, 2000), and MgO's barriers on GaN are 2.3 eV for holes and 0.1 for electrons, against a measured 1.2 and 2.8 (Supardan and colleagues, 2019)."], "caution": "Some of these results are doubtful; see the notes after them.", "quench_ps": 13.8, "barriers_ev": {"electrons": -0.627, "holes": 2.758}, "r2scan_gap_at_one_k_point_ev": 0.713, "largest_force_left_ev_angstrom": 0.296, "structure_from_learned_potential": {"lattice_angstrom": [[9.228, 5.328, 0.0], [-9.228, 5.328, 0.0], [0.0, 0.0, 48.399]], "sites_fractional": [["Si", 0.9967, 0.5056, 0.5661], ["Si", 0.1697, 0.8357, 0.5671], ["Si", 0.0063, 0.0099, 0.5673], ["Si", 0.1678, 0.3368, 0.5653], ["Si", 0.3327, 0.6715, 0.5669], ["Si", 0.3322, 0.1717, 0.5665], ["Si", 0.5033, 0.5085, 0.5668], ["Si", 0.6653, 0.8355, 0.5645], ["Si", 0.5015, 0.0018, 0.5675], ["Si", 0.6678, 0.3369, 0.5655], ["Si", 0.8322, 0.6698, 0.5662], ["Si", 0.8295, 0.1646, 0.5678], ["C", 0.1657, 0.6681, 0.5531], ["C", 0.3355, 0.0046, 0.5542], ["C", 0.1686, 0.1715, 0.552], ["C", 0.3349, 0.5052, 0.5537], ["C", 0.499, 0.8363, 0.5527], ["C", 0.5007, 0.3382, 0.5541], ["C", 0.6682, 0.6706, 0.5524], ["C", 0.8354, 0.0029, 0.5536], ["C", 0.6663, 0.1687, 0.5538], ["C", 0.8317, 0.5038, 0.5523], ["C", 0.0018, 0.8377, 0.5549], ["C", 0.9971, 0.3353, 0.5547], ["Si", 0.1665, 0.6668, 0.5144], ["Si", 0.3338, 0.0007, 0.5148], ["Si", 0.1669, 0.1671, 0.5139], ["Si", 0.3339, 0.5012, 0.5145], ["Si", 0.4994, 0.8338, 0.5142], ["Si", 0.4999, 0.3342, 0.5146], ["Si", 0.6669, 0.6671, 0.5139], ["Si", 0.8341, 0.0008, 0.5145], ["Si", 0.6665, 0.1666, 0.5146], ["Si", 0.833, 0.5008, 0.5139], ["Si", 0.0004, 0.8342, 0.515], ["Si", 0.9989, 0.3333, 0.5149], ["C", 0.1667, 0.5, 0.5013], ["C", 0.3333, 0.8333, 0.5013], ["C", 0.1667, 1.0, 0.5013], ["C", 0.3333, 0.3333, 0.5013], ["C", 0.5, 0.6667, 0.5013], ["C", 0.5, 0.1667, 0.5013], ["C", 0.6667, 0.5, 0.5013], ["C", 0.8333, 0.8333, 0.5013], ["C", 0.6667, 1.0, 0.5013], ["C", 0.8333, 0.3333, 0.5013], ["C", 0.0, 0.6667, 0.5013], ["C", 0.0, 0.1667, 0.5013], ["Si", 0.1667, 0.5, 0.4622], ["Si", 0.3333, 0.8333, 0.4622], ["Si", 0.1667, 1.0, 0.4622], ["Si", 0.3333, 0.3333, 0.4622], ["Si", 0.5, 0.6667, 0.4622], ["Si", 0.5, 0.1667, 0.4622], ["Si", 0.6667, 0.5, 0.4622], ["Si", 0.8333, 0.8333, 0.4622], ["Si", 0.6667, 1.0, 0.4622], ["Si", 0.8333, 0.3333, 0.4622], ["Si", 0.0, 0.6667, 0.4622], ["Si", 0.0, 0.1667, 0.4622], ["C", 0.1667, 0.6667, 0.4491], ["C", 0.3333, 0.0, 0.4491], ["C", 0.1667, 0.1667, 0.4491], ["C", 0.3333, 0.5, 0.4491], ["C", 0.5, 0.8333, 0.4491], ["C", 0.5, 0.3333, 0.4491], ["C", 0.6667, 0.6667, 0.4491], ["C", 0.8333, 0.0, 0.4491], ["C", 0.6667, 0.1667, 0.4491], ["C", 0.8333, 0.5, 0.4491], ["C", 0.0, 0.8333, 0.4491], ["C", 0.0, 0.3333, 0.4491], ["Si", 0.1667, 0.6667, 0.4101], ["Si", 0.3333, 0.0, 0.4101], ["Si", 0.1667, 0.1667, 0.4101], ["Si", 0.3333, 0.5, 0.4101], ["Si", 0.5, 0.8333, 0.4101], ["Si", 0.5, 0.3333, 0.4101], ["Si", 0.6667, 0.6667, 0.4101], ["Si", 0.8333, 0.0, 0.4101], ["Si", 0.6667, 0.1667, 0.4101], ["Si", 0.8333, 0.5, 0.4101], ["Si", 0.0, 0.8333, 0.4101], ["Si", 0.0, 0.3333, 0.4101], ["C", 1.0, 0.5, 0.3973], ["C", 0.1667, 0.8333, 0.3973], ["C", 0.0, 0.0, 0.3973], ["C", 0.1667, 0.3333, 0.3973], ["C", 0.3333, 0.6667, 0.3973], ["C", 0.3333, 0.1667, 0.3973], ["C", 0.5, 0.5, 0.3973], ["C", 0.6667, 0.8333, 0.3973], ["C", 0.5, 1.0, 0.3973], ["C", 0.6667, 0.3333, 0.3973], ["C", 0.8333, 0.6667, 0.3973], ["C", 0.8333, 0.1667, 0.3973], ["Si", 1.0, 0.5, 0.3581], ["Si", 0.1667, 0.8333, 0.3581], ["Si", 0.0, 0.0, 0.3581], ["Si", 0.1667, 0.3333, 0.3581], ["Si", 0.3333, 0.6667, 0.3581], ["Si", 0.3333, 0.1667, 0.3581], ["Si", 0.5, 0.5, 0.3581], ["Si", 0.6667, 0.8333, 0.3581], ["Si", 0.5, 1.0, 0.3581], ["Si", 0.6667, 0.3333, 0.3581], ["Si", 0.8333, 0.6667, 0.3581], ["Si", 0.8333, 0.1667, 0.3581], ["C", 0.1667, 0.6667, 0.3451], ["C", 0.3333, 0.0, 0.3451], ["C", 0.1667, 0.1667, 0.3451], ["C", 0.3333, 0.5, 0.3451], ["C", 0.5, 0.8333, 0.3451], ["C", 0.5, 0.3333, 0.3451], ["C", 0.6667, 0.6667, 0.3451], ["C", 0.8333, 0.0, 0.3451], ["C", 0.6667, 0.1667, 0.3451], ["C", 0.8333, 0.5, 0.3451], ["C", 0.0, 0.8333, 0.3451], ["C", 0.0, 0.3333, 0.3451], ["H", 0.1667, 0.6667, 0.323], ["H", 0.3333, 0.0, 0.323], ["H", 0.1667, 0.1667, 0.323], ["H", 0.3333, 0.5, 0.323], ["H", 0.5, 0.8333, 0.323], ["H", 0.5, 0.3333, 0.323], ["H", 0.6667, 0.6667, 0.323], ["H", 0.8333, 0.0, 0.323], ["H", 0.6667, 0.1667, 0.323], ["H", 0.8333, 0.5, 0.323], ["H", 0.0, 0.8333, 0.323], ["H", 0.0, 0.3333, 0.323], ["Si", 0.0023, 0.5054, 0.9992], ["Si", 0.1689, 0.8338, 0.9996], ["Si", 0.0043, 0.0061, 0.0002], ["Si", 0.1717, 0.3375, 0.0008], ["Si", 0.3349, 0.6694, 0.0008], ["Si", 0.334, 0.1701, 0.9992], ["Si", 0.5032, 0.5034, 0.9997], ["Si", 0.6658, 0.8351, 0.0003], ["Si", 0.5028, 0.0029, 0.0007], ["Si", 0.6672, 0.3364, 0.9966], ["Si", 0.8332, 0.6686, 0.0007], ["Si", 0.8331, 0.1699, 0.9983], ["C", 0.1686, 0.6689, 0.0134], ["C", 0.3343, 0.0027, 0.0121], ["C", 0.1689, 0.1704, 0.0137], ["C", 0.3369, 0.504, 0.0132], ["C", 0.5009, 0.8352, 0.0136], ["C", 0.5, 0.3359, 0.0122], ["C", 0.6674, 0.6694, 0.0134], ["C", 0.8341, 0.0025, 0.012], ["C", 0.6685, 0.1696, 0.0124], ["C", 0.8356, 0.5031, 0.0123], ["C", 0.0023, 0.8365, 0.0122], ["C", 0.0016, 0.3364, 0.0116], ["Si", 0.1667, 0.6669, 0.0521], ["Si", 0.3336, 0.0007, 0.0516], ["Si", 0.1673, 0.1675, 0.0522], ["Si", 0.3341, 0.5005, 0.0521], ["Si", 0.5002, 0.8336, 0.0523], ["Si", 0.5002, 0.3337, 0.0513], ["Si", 0.6665, 0.6667, 0.0521], ["Si", 0.8332, 0.0006, 0.0516], ["Si", 0.6672, 0.1677, 0.0514], ["Si", 0.8335, 0.5, 0.0514], ["Si", 0.0005, 0.8337, 0.0517], ["Si", 0.9997, 0.3337, 0.0514], ["C", 0.1667, 0.5, 0.0649], ["C", 0.3333, 0.8333, 0.0649], ["C", 0.1667, 1.0, 0.0649], ["C", 0.3333, 0.3333, 0.0649], ["C", 0.5, 0.6667, 0.0649], ["C", 0.5, 0.1667, 0.0649], ["C", 0.6667, 0.5, 0.0649], ["C", 0.8333, 0.8333, 0.0649], ["C", 0.6667, 1.0, 0.0649], ["C", 0.8333, 0.3333, 0.0649], ["C", 0.0, 0.6667, 0.0649], ["C", 0.0, 0.1667, 0.0649], ["Si", 0.1667, 0.5, 0.104], ["Si", 0.3333, 0.8333, 0.104], ["Si", 0.1667, 1.0, 0.104], ["Si", 0.3333, 0.3333, 0.104], ["Si", 0.5, 0.6667, 0.104], ["Si", 0.5, 0.1667, 0.104], ["Si", 0.6667, 0.5, 0.104], ["Si", 0.8333, 0.8333, 0.104], ["Si", 0.6667, 1.0, 0.104], ["Si", 0.8333, 0.3333, 0.104], ["Si", 0.0, 0.6667, 0.104], ["Si", 0.0, 0.1667, 0.104], ["C", 0.1667, 0.6667, 0.1171], ["C", 0.3333, 0.0, 0.1171], ["C", 0.1667, 0.1667, 0.1171], ["C", 0.3333, 0.5, 0.1171], ["C", 0.5, 0.8333, 0.1171], ["C", 0.5, 0.3333, 0.1171], ["C", 0.6667, 0.6667, 0.1171], ["C", 0.8333, 0.0, 0.1171], ["C", 0.6667, 0.1667, 0.1171], ["C", 0.8333, 0.5, 0.1171], ["C", 0.0, 0.8333, 0.1171], ["C", 0.0, 0.3333, 0.1171], ["Si", 0.1667, 0.6667, 0.1561], ["Si", 0.3333, 0.0, 0.1561], ["Si", 0.1667, 0.1667, 0.1561], ["Si", 0.3333, 0.5, 0.1561], ["Si", 0.5, 0.8333, 0.1561], ["Si", 0.5, 0.3333, 0.1561], ["Si", 0.6667, 0.6667, 0.1561], ["Si", 0.8333, 0.0, 0.1561], ["Si", 0.6667, 0.1667, 0.1561], ["Si", 0.8333, 0.5, 0.1561], ["Si", 0.0, 0.8333, 0.1561], ["Si", 0.0, 0.3333, 0.1561], ["C", 1.0, 0.5, 0.169], ["C", 0.1667, 0.8333, 0.169], ["C", 0.0, 0.0, 0.169], ["C", 0.1667, 0.3333, 0.169], ["C", 0.3333, 0.6667, 0.169], ["C", 0.3333, 0.1667, 0.169], ["C", 0.5, 0.5, 0.169], ["C", 0.6667, 0.8333, 0.169], ["C", 0.5, 1.0, 0.169], ["C", 0.6667, 0.3333, 0.169], ["C", 0.8333, 0.6667, 0.169], ["C", 0.8333, 0.1667, 0.169], ["Si", 1.0, 0.5, 0.2081], ["Si", 0.1667, 0.8333, 0.2081], ["Si", 0.0, 0.0, 0.2081], ["Si", 0.1667, 0.3333, 0.2081], ["Si", 0.3333, 0.6667, 0.2081], ["Si", 0.3333, 0.1667, 0.2081], ["Si", 0.5, 0.5, 0.2081], ["Si", 0.6667, 0.8333, 0.2081], ["Si", 0.5, 1.0, 0.2081], ["Si", 0.6667, 0.3333, 0.2081], ["Si", 0.8333, 0.6667, 0.2081], ["Si", 0.8333, 0.1667, 0.2081], ["C", 0.1667, 0.6667, 0.2211], ["C", 0.3333, 0.0, 0.2211], ["C", 0.1667, 0.1667, 0.2211], ["C", 0.3333, 0.5, 0.2211], ["C", 0.5, 0.8333, 0.2211], ["C", 0.5, 0.3333, 0.2211], ["C", 0.6667, 0.6667, 0.2211], ["C", 0.8333, 0.0, 0.2211], ["C", 0.6667, 0.1667, 0.2211], ["C", 0.8333, 0.5, 0.2211], ["C", 0.0, 0.8333, 0.2211], ["C", 0.0, 0.3333, 0.2211], ["H", 0.1667, 0.6667, 0.2432], ["H", 0.3333, 0.0, 0.2432], ["H", 0.1667, 0.1667, 0.2432], ["H", 0.3333, 0.5, 0.2432], ["H", 0.5, 0.8333, 0.2432], ["H", 0.5, 0.3333, 0.2432], ["H", 0.6667, 0.6667, 0.2432], ["H", 0.8333, 0.0, 0.2432], ["H", 0.6667, 0.1667, 0.2432], ["H", 0.8333, 0.5, 0.2432], ["H", 0.0, 0.8333, 0.2432], ["H", 0.0, 0.3333, 0.2432], ["O", 0.3569, 0.6606, 0.7498], ["O", 0.1192, 0.991, 0.9142], ["Nb", 0.508, 0.8644, 0.939], ["O", 0.2825, 0.9281, 0.7014], ["Nb", 0.9306, 0.0517, 0.8489], ["O", 0.1935, 0.5307, 0.9221], ["O", 0.5226, 0.5357, 0.6002], ["O", 0.154, 0.0748, 0.7723], ["O", 0.6575, 0.8294, 0.5982], ["O", 0.6658, 0.3417, 0.9645], ["O", 0.8606, 0.3332, 0.9137], ["O", 0.5356, 0.5652, 0.7505], ["O", 0.6233, 0.3649, 0.767], ["O", 0.2659, 0.9434, 0.6483], ["O", 0.735, 0.203, 0.779], ["Nb", 0.652, 0.6853, 0.6271], ["Nb", 0.5263, 0.4187, 0.667], ["O", 0.1959, 0.3466, 0.9668], ["O", 0.2414, 0.3316, 0.7459], ["Nb", 0.1456, 0.9637, 0.6749], ["O", 0.0783, 0.0593, 0.6519], ["O", 0.318, 0.3355, 0.9213], ["Nb", 0.1856, 0.2004, 0.624], ["O", 0.5021, 0.9826, 0.9669], ["O", 0.7379, 0.8742, 0.6445], ["O", 0.2503, 0.478, 0.702], ["O", 0.935, 0.8882, 0.8661], ["O", 0.3303, 0.6863, 0.6003], ["O", 0.5121, 0.4112, 0.7037], ["Nb", 0.2022, 0.01, 0.7411], ["O", 0.033, 0.1928, 0.9232], ["O", 0.1475, 0.6309, 0.7182], ["Nb", 0.8168, 0.4854, 0.6243], ["Nb", 0.1655, 0.1452, 0.9394], ["Nb", 0.8732, 0.6796, 0.7147], ["O", 0.1704, 0.4294, 0.7851], ["O", 0.022, 0.8264, 0.7356], ["O", 0.707, 0.249, 0.7185], ["O", 0.0219, 0.5283, 0.9653], ["O", 0.7546, 0.63, 0.9094], ["O", 0.9851, 0.7845, 0.6813], ["O", 0.4907, 0.8786, 0.6459], ["O", 0.6808, 0.3466, 0.5998], ["O", 0.7781, 0.0011, 0.8225], ["O", 0.2969, 0.8989, 0.7545], ["Nb", 0.3084, 0.8106, 0.6284], ["O", 0.1536, 0.072, 0.707], ["O", 0.0329, 0.7074, 0.9122], ["O", 0.9633, 0.3354, 0.6919], ["Nb", 0.784, 0.3137, 0.6808], ["O", 0.5072, 0.9912, 0.6014], ["Nb", 0.1415, 0.6721, 0.9385], ["Nb", 0.7762, 0.0574, 0.7849], ["O", 0.6703, 0.8907, 0.7624], ["O", 0.8342, 0.1692, 0.9645], ["O", 0.7378, 0.5873, 0.647], ["O", 0.6469, 0.3324, 0.6548], ["O", 0.9585, 0.1412, 0.7745], ["O", 0.3218, 0.1827, 0.6001], ["O", 0.3341, 0.8158, 0.9224], ["O", 0.2125, 0.6537, 0.6538], ["O", 0.3567, 0.2763, 0.6519], ["Nb", 0.9409, 0.8207, 0.9027], ["O", 0.8057, 0.1378, 0.6013], ["O", 0.508, 0.5858, 0.654], ["O", 0.8502, 0.5588, 0.7464], ["O", 0.5095, 0.5252, 0.9651], ["O", 0.6498, 0.0017, 0.9166], ["O", 0.6505, 0.8263, 0.9659], ["Nb", 0.6747, 0.0018, 0.6299], ["O", 0.9727, 0.5176, 0.5994], ["O", 0.3348, 0.668, 0.9664], ["O", 0.032, 0.0421, 0.6003], ["Nb", 0.1882, 0.4778, 0.7419], ["O", 0.7308, 0.7417, 0.715], ["O", 0.3754, 0.3293, 0.7899], ["Nb", 0.5782, 0.7434, 0.7356], ["O", 0.833, 0.8728, 0.9253], ["O", 0.1723, 0.3319, 0.5987], ["Nb", 0.8462, 0.1752, 0.9247], ["Nb", 0.1747, 0.2615, 0.789], ["O", 0.8158, 0.6766, 0.9668], ["O", 0.1538, 0.3455, 0.6488], ["O", 0.3121, 0.1624, 0.9656], ["Nb", 0.4591, 0.3583, 0.7533], ["O", 0.9256, 0.4472, 0.6505], ["O", 0.7341, 0.14, 0.6582], ["O", 0.1851, 0.831, 0.6002], ["O", 0.024, 0.0273, 0.9668], ["Nb", 0.3267, 0.4919, 0.9386], ["Nb", 0.7888, 0.3599, 0.75], ["Nb", 0.1356, 0.4659, 0.6717], ["O", 0.3935, 0.1783, 0.7373], ["Nb", 0.3145, 0.8051, 0.7234], ["O", 0.091, 0.1813, 0.8266], ["Nb", 0.6859, 0.6784, 0.9406], ["O", 0.504, 0.6725, 0.9241], ["O", 0.167, 0.8166, 0.9657], ["O", 0.8178, 0.5052, 0.6947], ["O", 0.8164, 0.6577, 0.6006], ["O", 0.983, 0.3985, 0.7483], ["O", 0.8918, 0.1351, 0.8756], ["O", 0.5013, 0.8258, 0.711]]}, "structure_after_r2scan": {"lattice_angstrom": [[9.228, 5.328, 0.0], [-9.228, 5.328, 0.0], [0.0, 0.0, 48.399]], "sites_fractional": [["Si", 0.997, 0.5014, 0.5655], ["Si", 0.1685, 0.8301, 0.5675], ["Si", 0.0028, 0.0041, 0.5668], ["Si", 0.167, 0.3319, 0.5656], ["Si", 0.3306, 0.6649, 0.5657], ["Si", 0.3299, 0.1658, 0.5666], ["Si", 0.5004, 0.5031, 0.5664], ["Si", 0.6627, 0.8291, 0.5641], ["Si", 0.4998, 0.996, 0.5672], ["Si", 0.665, 0.3306, 0.5651], ["Si", 0.8307, 0.6657, 0.5664], ["Si", 0.8272, 0.1588, 0.5675], ["C", 0.1645, 0.6645, 0.5527], ["C", 0.3336, 0.9996, 0.5546], ["C", 0.1666, 0.1665, 0.5521], ["C", 0.3329, 0.4996, 0.5533], ["C", 0.4974, 0.8313, 0.5525], ["C", 0.4984, 0.3332, 0.5543], ["C", 0.6667, 0.6655, 0.5524], ["C", 0.8328, 0.9976, 0.5534], ["C", 0.6647, 0.1639, 0.5536], ["C", 0.8301, 0.4993, 0.5526], ["C", 0.0007, 0.8333, 0.5552], ["C", 0.9962, 0.3307, 0.555], ["Si", 0.1663, 0.6664, 0.5141], ["Si", 0.3335, 0.9999, 0.5149], ["Si", 0.1667, 0.1663, 0.5139], ["Si", 0.3334, 0.5, 0.5143], ["Si", 0.4992, 0.8331, 0.5139], ["Si", 0.4994, 0.3332, 0.5145], ["Si", 0.6668, 0.6662, 0.5138], ["Si", 0.8337, 0.9999, 0.5143], ["Si", 0.6662, 0.1658, 0.5144], ["Si", 0.8327, 0.5001, 0.5139], ["Si", 0.0002, 0.8333, 0.515], ["Si", 0.9989, 0.3324, 0.5148], ["C", 0.1667, 0.5, 0.5013], ["C", 0.3333, 0.8333, 0.5013], ["C", 0.1667, 1.0, 0.5013], ["C", 0.3333, 0.3333, 0.5013], ["C", 0.5, 0.6667, 0.5013], ["C", 0.5, 0.1667, 0.5013], ["C", 0.6667, 0.5, 0.5013], ["C", 0.8333, 0.8333, 0.5013], ["C", 0.6667, 1.0, 0.5013], ["C", 0.8333, 0.3333, 0.5013], ["C", 0.0, 0.6667, 0.5013], ["C", 0.0, 0.1667, 0.5013], ["Si", 0.1667, 0.5, 0.4622], ["Si", 0.3333, 0.8333, 0.4622], ["Si", 0.1667, 1.0, 0.4622], ["Si", 0.3333, 0.3333, 0.4622], ["Si", 0.5, 0.6667, 0.4622], ["Si", 0.5, 0.1667, 0.4622], ["Si", 0.6667, 0.5, 0.4622], ["Si", 0.8333, 0.8333, 0.4622], ["Si", 0.6667, 1.0, 0.4622], ["Si", 0.8333, 0.3333, 0.4622], ["Si", 0.0, 0.6667, 0.4622], ["Si", 0.0, 0.1667, 0.4622], ["C", 0.1667, 0.6667, 0.4491], ["C", 0.3333, 0.0, 0.4491], ["C", 0.1667, 0.1667, 0.4491], ["C", 0.3333, 0.5, 0.4491], ["C", 0.5, 0.8333, 0.4491], ["C", 0.5, 0.3333, 0.4491], ["C", 0.6667, 0.6667, 0.4491], ["C", 0.8333, 0.0, 0.4491], ["C", 0.6667, 0.1667, 0.4491], ["C", 0.8333, 0.5, 0.4491], ["C", 0.0, 0.8333, 0.4491], ["C", 0.0, 0.3333, 0.4491], ["Si", 0.1667, 0.6667, 0.4101], ["Si", 0.3333, 0.0, 0.4101], ["Si", 0.1667, 0.1667, 0.4101], ["Si", 0.3333, 0.5, 0.4101], ["Si", 0.5, 0.8333, 0.4101], ["Si", 0.5, 0.3333, 0.4101], ["Si", 0.6667, 0.6667, 0.4101], ["Si", 0.8333, 0.0, 0.4101], ["Si", 0.6667, 0.1667, 0.4101], ["Si", 0.8333, 0.5, 0.4101], ["Si", 0.0, 0.8333, 0.4101], ["Si", 0.0, 0.3333, 0.4101], ["C", 1.0, 0.5, 0.3973], ["C", 0.1667, 0.8333, 0.3973], ["C", 0.0, 0.0, 0.3973], ["C", 0.1667, 0.3333, 0.3973], ["C", 0.3333, 0.6667, 0.3973], ["C", 0.3333, 0.1667, 0.3973], ["C", 0.5, 0.5, 0.3973], ["C", 0.6667, 0.8333, 0.3973], ["C", 0.5, 1.0, 0.3973], ["C", 0.6667, 0.3333, 0.3973], ["C", 0.8333, 0.6667, 0.3973], ["C", 0.8333, 0.1667, 0.3973], ["Si", 1.0, 0.5, 0.3581], ["Si", 0.1667, 0.8333, 0.3581], ["Si", 0.0, 0.0, 0.3581], ["Si", 0.1667, 0.3333, 0.3581], ["Si", 0.3333, 0.6667, 0.3581], ["Si", 0.3333, 0.1667, 0.3581], ["Si", 0.5, 0.5, 0.3581], ["Si", 0.6667, 0.8333, 0.3581], ["Si", 0.5, 1.0, 0.3581], ["Si", 0.6667, 0.3333, 0.3581], ["Si", 0.8333, 0.6667, 0.3581], ["Si", 0.8333, 0.1667, 0.3581], ["C", 0.1667, 0.6667, 0.3451], ["C", 0.3333, 0.0, 0.3451], ["C", 0.1667, 0.1667, 0.3451], ["C", 0.3333, 0.5, 0.3451], ["C", 0.5, 0.8333, 0.3451], ["C", 0.5, 0.3333, 0.3451], ["C", 0.6667, 0.6667, 0.3451], ["C", 0.8333, 0.0, 0.3451], ["C", 0.6667, 0.1667, 0.3451], ["C", 0.8333, 0.5, 0.3451], ["C", 0.0, 0.8333, 0.3451], ["C", 0.0, 0.3333, 0.3451], ["H", 0.1667, 0.6667, 0.323], ["H", 0.3333, 0.0, 0.323], ["H", 0.1667, 0.1667, 0.323], ["H", 0.3333, 0.5, 0.323], ["H", 0.5, 0.8333, 0.323], ["H", 0.5, 0.3333, 0.323], ["H", 0.6667, 0.6667, 0.323], ["H", 0.8333, 0.0, 0.323], ["H", 0.6667, 0.1667, 0.323], ["H", 0.8333, 0.5, 0.323], ["H", 0.0, 0.8333, 0.323], ["H", 0.0, 0.3333, 0.323], ["Si", 0.0015, 0.5029, 0.9997], ["Si", 0.1683, 0.8318, 0.9998], ["Si", 0.0033, 0.0041, 0.0005], ["Si", 0.1706, 0.3353, 0.0011], ["Si", 0.334, 0.6673, 0.001], ["Si", 0.3335, 0.168, 0.9995], ["Si", 0.5019, 0.5008, 0.0003], ["Si", 0.6654, 0.8329, 0.0005], ["Si", 0.5026, 0.0009, 0.0007], ["Si", 0.6665, 0.3344, 0.9967], ["Si", 0.8324, 0.6665, 0.0012], ["Si", 0.8326, 0.1682, 0.999], ["C", 0.1681, 0.6672, 0.0135], ["C", 0.3343, 0.0008, 0.0121], ["C", 0.1682, 0.1685, 0.0137], ["C", 0.3358, 0.502, 0.0133], ["C", 0.5004, 0.8334, 0.0136], ["C", 0.4995, 0.3338, 0.0123], ["C", 0.6666, 0.6674, 0.0135], ["C", 0.8336, 0.0007, 0.0121], ["C", 0.6678, 0.168, 0.0124], ["C", 0.8347, 0.501, 0.0124], ["C", 0.0018, 0.8349, 0.0122], ["C", 0.0012, 0.3345, 0.0119], ["Si", 0.1667, 0.6667, 0.0522], ["Si", 0.3336, 0.0003, 0.0516], ["Si", 0.1672, 0.1672, 0.0523], ["Si", 0.3339, 0.5002, 0.0522], ["Si", 0.5001, 0.8333, 0.0523], ["Si", 0.4999, 0.3332, 0.0514], ["Si", 0.6662, 0.6664, 0.0523], ["Si", 0.833, 0.0001, 0.0517], ["Si", 0.6669, 0.1672, 0.0514], ["Si", 0.8333, 0.4997, 0.0515], ["Si", 0.0005, 0.8334, 0.0518], ["Si", 0.9997, 0.3334, 0.0516], ["C", 0.1667, 0.5, 0.0649], ["C", 0.3333, 0.8333, 0.0649], ["C", 0.1667, 1.0, 0.0649], ["C", 0.3333, 0.3333, 0.0649], ["C", 0.5, 0.6667, 0.0649], ["C", 0.5, 0.1667, 0.0649], ["C", 0.6667, 0.5, 0.0649], ["C", 0.8333, 0.8333, 0.0649], ["C", 0.6667, 1.0, 0.0649], ["C", 0.8333, 0.3333, 0.0649], ["C", 0.0, 0.6667, 0.0649], ["C", 0.0, 0.1667, 0.0649], ["Si", 0.1667, 0.5, 0.104], ["Si", 0.3333, 0.8333, 0.104], ["Si", 0.1667, 1.0, 0.104], ["Si", 0.3333, 0.3333, 0.104], ["Si", 0.5, 0.6667, 0.104], ["Si", 0.5, 0.1667, 0.104], ["Si", 0.6667, 0.5, 0.104], ["Si", 0.8333, 0.8333, 0.104], ["Si", 0.6667, 1.0, 0.104], ["Si", 0.8333, 0.3333, 0.104], ["Si", 0.0, 0.6667, 0.104], ["Si", 0.0, 0.1667, 0.104], ["C", 0.1667, 0.6667, 0.1171], ["C", 0.3333, 0.0, 0.1171], ["C", 0.1667, 0.1667, 0.1171], ["C", 0.3333, 0.5, 0.1171], ["C", 0.5, 0.8333, 0.1171], ["C", 0.5, 0.3333, 0.1171], ["C", 0.6667, 0.6667, 0.1171], ["C", 0.8333, 0.0, 0.1171], ["C", 0.6667, 0.1667, 0.1171], ["C", 0.8333, 0.5, 0.1171], ["C", 0.0, 0.8333, 0.1171], ["C", 0.0, 0.3333, 0.1171], ["Si", 0.1667, 0.6667, 0.1561], ["Si", 0.3333, 0.0, 0.1561], ["Si", 0.1667, 0.1667, 0.1561], ["Si", 0.3333, 0.5, 0.1561], ["Si", 0.5, 0.8333, 0.1561], ["Si", 0.5, 0.3333, 0.1561], ["Si", 0.6667, 0.6667, 0.1561], ["Si", 0.8333, 0.0, 0.1561], ["Si", 0.6667, 0.1667, 0.1561], ["Si", 0.8333, 0.5, 0.1561], ["Si", 0.0, 0.8333, 0.1561], ["Si", 0.0, 0.3333, 0.1561], ["C", 1.0, 0.5, 0.169], ["C", 0.1667, 0.8333, 0.169], ["C", 0.0, 0.0, 0.169], ["C", 0.1667, 0.3333, 0.169], ["C", 0.3333, 0.6667, 0.169], ["C", 0.3333, 0.1667, 0.169], ["C", 0.5, 0.5, 0.169], ["C", 0.6667, 0.8333, 0.169], ["C", 0.5, 1.0, 0.169], ["C", 0.6667, 0.3333, 0.169], ["C", 0.8333, 0.6667, 0.169], ["C", 0.8333, 0.1667, 0.169], ["Si", 1.0, 0.5, 0.2081], ["Si", 0.1667, 0.8333, 0.2081], ["Si", 0.0, 0.0, 0.2081], ["Si", 0.1667, 0.3333, 0.2081], ["Si", 0.3333, 0.6667, 0.2081], ["Si", 0.3333, 0.1667, 0.2081], ["Si", 0.5, 0.5, 0.2081], ["Si", 0.6667, 0.8333, 0.2081], ["Si", 0.5, 1.0, 0.2081], ["Si", 0.6667, 0.3333, 0.2081], ["Si", 0.8333, 0.6667, 0.2081], ["Si", 0.8333, 0.1667, 0.2081], ["C", 0.1667, 0.6667, 0.2211], ["C", 0.3333, 0.0, 0.2211], ["C", 0.1667, 0.1667, 0.2211], ["C", 0.3333, 0.5, 0.2211], ["C", 0.5, 0.8333, 0.2211], ["C", 0.5, 0.3333, 0.2211], ["C", 0.6667, 0.6667, 0.2211], ["C", 0.8333, 0.0, 0.2211], ["C", 0.6667, 0.1667, 0.2211], ["C", 0.8333, 0.5, 0.2211], ["C", 0.0, 0.8333, 0.2211], ["C", 0.0, 0.3333, 0.2211], ["H", 0.1667, 0.6667, 0.2432], ["H", 0.3333, 0.0, 0.2432], ["H", 0.1667, 0.1667, 0.2432], ["H", 0.3333, 0.5, 0.2432], ["H", 0.5, 0.8333, 0.2432], ["H", 0.5, 0.3333, 0.2432], ["H", 0.6667, 0.6667, 0.2432], ["H", 0.8333, 0.0, 0.2432], ["H", 0.6667, 0.1667, 0.2432], ["H", 0.8333, 0.5, 0.2432], ["H", 0.0, 0.8333, 0.2432], ["H", 0.0, 0.3333, 0.2432], ["O", 0.3324, 0.6057, 0.7487], ["O", 0.1168, 0.9808, 0.9148], ["Nb", 0.5075, 0.858, 0.9394], ["O", 0.2642, 0.8759, 0.702], ["Nb", 0.9309, 0.0264, 0.8485], ["O", 0.1911, 0.5232, 0.9227], ["O", 0.5158, 0.5258, 0.6001], ["O", 0.15, 0.0208, 0.7738], ["O", 0.651, 0.8164, 0.5979], ["O", 0.6645, 0.3385, 0.9647], ["O", 0.8578, 0.3215, 0.9131], ["O", 0.5178, 0.5244, 0.7545], ["O", 0.6209, 0.3327, 0.7621], ["O", 0.2652, 0.9126, 0.6504], ["O", 0.7375, 0.1691, 0.778], ["Nb", 0.6439, 0.6645, 0.6275], ["Nb", 0.5137, 0.3944, 0.6691], ["O", 0.1945, 0.3427, 0.967], ["O", 0.2303, 0.2716, 0.7441], ["Nb", 0.1361, 0.9281, 0.6755], ["O", 0.0824, 0.0303, 0.6518], ["O", 0.3159, 0.329, 0.9212], ["Nb", 0.175, 0.1823, 0.6236], ["O", 0.5025, 0.9789, 0.9669], ["O", 0.7362, 0.8537, 0.6435], ["O", 0.2358, 0.4199, 0.7007], ["O", 0.931, 0.8651, 0.8663], ["O", 0.3242, 0.6684, 0.5993], ["O", 0.4846, 0.374, 0.7073], ["Nb", 0.1906, 0.952, 0.7422], ["O", 0.0305, 0.1841, 0.9234], ["O", 0.1307, 0.5746, 0.7128], ["Nb", 0.8177, 0.4739, 0.6223], ["Nb", 0.1638, 0.1369, 0.9396], ["Nb", 0.859, 0.6374, 0.7144], ["O", 0.1651, 0.376, 0.783], ["O", 0.0026, 0.7879, 0.7369], ["O", 0.6936, 0.2042, 0.7174], ["O", 0.0217, 0.5229, 0.9658], ["O", 0.7515, 0.6189, 0.9104], ["O", 0.9723, 0.7455, 0.6821], ["O", 0.4814, 0.8403, 0.6432], ["O", 0.6759, 0.3341, 0.5998], ["O", 0.7764, 0.9736, 0.8221], ["O", 0.2705, 0.8299, 0.7542], ["Nb", 0.2937, 0.7764, 0.6285], ["O", 0.1502, 0.0299, 0.7079], ["O", 0.029, 0.6948, 0.9135], ["O", 0.9425, 0.3045, 0.6909], ["Nb", 0.7548, 0.2672, 0.6793], ["O", 0.5076, 0.9813, 0.601], ["Nb", 0.1437, 0.6665, 0.9396], ["Nb", 0.7715, 0.0179, 0.7844], ["O", 0.6525, 0.8454, 0.7636], ["O", 0.8343, 0.1676, 0.9651], ["O", 0.7138, 0.5433, 0.6461], ["O", 0.6005, 0.2776, 0.6602], ["O", 0.9514, 0.088, 0.7735], ["O", 0.3157, 0.1697, 0.6006], ["O", 0.3342, 0.8096, 0.9225], ["O", 0.1931, 0.6164, 0.6527], ["O", 0.3467, 0.2706, 0.6519], ["Nb", 0.9401, 0.8082, 0.9036], ["O", 0.8004, 0.1255, 0.6011], ["O", 0.5082, 0.5705, 0.656], ["O", 0.8694, 0.5205, 0.7453], ["O", 0.5057, 0.5195, 0.9656], ["O", 0.6515, 0.9927, 0.917], ["O", 0.6491, 0.8207, 0.9661], ["Nb", 0.6635, 0.975, 0.6267], ["O", 0.9773, 0.5136, 0.5993], ["O", 0.3329, 0.6648, 0.9665], ["O", 0.0225, 0.0323, 0.6003], ["Nb", 0.1756, 0.4159, 0.7411], ["O", 0.713, 0.6926, 0.7168], ["O", 0.371, 0.2797, 0.7874], ["Nb", 0.561, 0.6939, 0.7377], ["O", 0.8326, 0.8631, 0.9257], ["O", 0.1745, 0.324, 0.5991], ["Nb", 0.8444, 0.167, 0.9258], ["Nb", 0.1746, 0.2092, 0.7888], ["O", 0.8143, 0.672, 0.9671], ["O", 0.1212, 0.306, 0.6488], ["O", 0.3101, 0.1583, 0.9657], ["Nb", 0.4491, 0.3108, 0.7483], ["O", 0.8925, 0.4128, 0.6505], ["O", 0.7151, 0.1037, 0.6574], ["O", 0.181, 0.8172, 0.6008], ["O", 0.0215, 0.0229, 0.9668], ["Nb", 0.3248, 0.4843, 0.939], ["Nb", 0.7848, 0.3192, 0.7483], ["Nb", 0.1191, 0.4319, 0.6733], ["O", 0.3865, 0.1214, 0.7387], ["Nb", 0.2951, 0.7465, 0.7217], ["O", 0.0966, 0.145, 0.8263], ["Nb", 0.6831, 0.6692, 0.9411], ["O", 0.5023, 0.6647, 0.9246], ["O", 0.1669, 0.8129, 0.9659], ["O", 0.7794, 0.4635, 0.6952], ["O", 0.8145, 0.6505, 0.6011], ["O", 0.9738, 0.3371, 0.7454], ["O", 0.8998, 0.1191, 0.8743], ["O", 0.4841, 0.7725, 0.7115]]}, "definitions": "The barrier for holes is the channel's valence edge less the insulator's, and that for electrons is the insulator's conduction edge less the channel's. By our own rule, the glass's valence edge passes over one filled level for every 20 anions, which in oxides usually puts it 0.2 to 0.7 eV under the highest, and with nitrogen can put it further. Its conduction edge passes over up to as many empty levels that are spread over fewer than ten atoms.", "notes_on_the_results": {"known_limit": "Against 12 measured cases on GaN and SiC, ten of this method's conduction edges were within about 0.8 eV, as often high as low. MgO's was about 3 eV too low, and that of an oxide of Al and Ti 1.5 eV too high. So a change in the barrier for electrons between insulators was no better than predicting none. "}, "run_times": ["r²SCAN and HSE06 on the channel's crystal (8 atoms): 8 s on 16 vCPUs (Intel Xeon).", "melt, quench and vibrations of the glass with PET-MAD, 6 runs (98 atoms): 1,696 to 1,790 s each on 4 vCPUs (Intel Xeon).", "r²SCAN relaxation of the glass in the DFT code, 6 runs (98 atoms): 217 to 749 s each on 16 vCPUs (AMD EPYC, Intel Xeon).", "levels of the glass in the DFT code, once with HSE06 and twice with dielectric-dependent PBE0, 6 runs (98 atoms): 242 to 459 s each on 16 vCPUs (AMD EPYC).", "melt and quench of the insulator on the channel with PET-MAD, 10 runs (271 atoms): 663 to 1,273 s each on 16 vCPUs (AMD EPYC, Intel Xeon).", "r²SCAN relaxation of the stack in the DFT code, 10 runs (367 atoms): 228 to 812 s each on 16 vCPUs (AMD EPYC)."]}